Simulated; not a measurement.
{"material": "amorphous Si₂₉In₁₄Te₃₈Se₁₉", "nominal_atomic_percent": {"In": 14.0, "Se": 19.0, "Si": 29.0, "Te": 38.0}, "how_its_cells_were_made": "A learned potential (a NEP) cooled 6 melts of about 100 atoms (starting temperature 1200 K) at 0.7 K/ps, under 0.3 GPa, and another, PET-MAD, annealed them. VASP, in r²SCAN+rVV10 without spin, then relaxed each glass's atoms and volume at 0 K. The melts were cooled under a load, which was chosen to bring six trial glasses near their measured densities. So fast a quench leaves more disorder than a real glass has, and the composition may really crystallise or unmix.", "cell": "Number 3 of 6. One cell's values scatter about the glass's.", "atoms_in_the_cell": {"In": 14, "Se": 19, "Si": 29, "Te": 38}, "structure": {"method": "A learned potential's quench, last relaxed in r²SCAN+rVV10 by our DFT code.", "cubic_cell_side_angstrom": 14.839, "positions_angstrom": {"In": [[3.81, 9.3, 9.79], [1.93, 4.34, 7.97], [6.31, 4.7, 10.81], [13.83, 11.64, 4.9], [12.64, 5.64, 9.65], [8.69, 14.44, 3.14], [13.83, 13.41, 10.67], [10.53, 8.07, 13.11], [12.49, 3.19, 10.96], [1.48, 12.22, 8.11], [5.42, 4.64, 7.03], [13.28, 13.94, 1.33], [3.31, 9.31, 3.18], [4.38, 7.03, 5.97]], "Se": [[6.34, 0.36, 11.42], [5.73, 8.98, 4.32], [12.01, 13.81, 8.85], [3.95, 3.53, 1.31], [3.15, 1.69, 13.04], [9.25, 12.73, 11.13], [5.46, 0.01, 7.49], [13.27, 14.22, 5.09], [4.76, 13.68, 4.04], [8.31, 8.82, 1.35], [8.86, 5.21, 10.33], [4.15, 10.37, 1.0], [5.12, 7.35, 0.67], [12.27, 11.58, 2.86], [0.73, 4.29, 1.93], [13.78, 8.32, 2.8], [13.16, 9.94, 6.69], [10.55, 6.42, 3.47], [8.02, 4.25, 6.7]], "Si": [[11.23, 1.07, 11.84], [2.74, 13.31, 3.0], [13.16, 4.32, 7.37], [3.3, 12.45, 0.88], [7.63, 0.52, 6.81], [4.45, 14.65, 12.62], [4.25, 0.45, 5.61], [13.82, 3.77, 0.53], [8.21, 7.38, 10.37], [0.71, 5.41, 12.49], [14.02, 4.79, 3.64], [12.73, 5.79, 0.23], [7.66, 13.65, 12.48], [4.65, 5.59, 2.04], [1.94, 11.4, 12.28], [9.89, 8.38, 9.13], [10.91, 9.56, 6.5], [10.09, 8.56, 2.79], [4.25, 3.56, 13.86], [3.12, 13.16, 11.27], [8.54, 14.72, 14.36], [12.06, 9.54, 1.89], [0.09, 0.85, 4.61], [10.31, 14.56, 10.14], [12.65, 6.34, 2.52], [13.33, 2.65, 4.12], [6.57, 7.8, 2.45], [5.07, 13.55, 14.57], [7.51, 2.45, 5.43]], "Te": [[7.88, 8.6, 12.5], [8.94, 2.35, 3.37], [3.13, 9.2, 12.5], [11.95, 8.26, 10.6], [12.82, 14.39, 13.06], [2.72, 6.52, 3.57], [12.23, 2.19, 1.81], [8.87, 1.41, 8.86], [4.63, 3.19, 9.31], [1.48, 14.75, 10.19], [5.91, 7.33, 9.31], [11.53, 3.08, 5.83], [12.0, 10.12, 14.32], [2.5, 8.61, 7.38], [9.93, 13.21, 0.99], [1.87, 0.74, 6.5], [6.5, 0.43, 1.02], [10.47, 7.12, 7.04], [14.82, 10.79, 10.84], [9.63, 2.01, 13.56], [4.41, 12.05, 9.37], [14.33, 2.46, 8.67], [14.61, 5.85, 5.84], [8.59, 13.34, 5.67], [9.56, 10.72, 8.31], [14.4, 7.23, 13.84], [1.09, 12.38, 14.48], [9.32, 10.04, 4.61], [1.87, 11.44, 4.58], [14.71, 3.02, 13.06], [6.39, 11.71, 13.46], [6.89, 5.43, 3.18], [0.64, 6.24, 10.12], [3.22, 5.61, 12.86], [10.54, 5.45, 13.98], [5.02, 2.7, 4.72], [6.61, 4.15, 13.51], [1.44, 0.56, 2.47]]}}, "density": {"method": "The volume that VASP's r²SCAN+rVV10 gave after the learned potential's quench.", "known_error": "It was about 4% under the measured density in 32 chalcogenide glasses and films.", "g_per_cm3": 4.46}, "thermal_conductivity": {"method": "Calculated by the harmonic theory of Allen and Feldman, in r²SCAN+rVV10 without spin, by our plane-wave PAW DFT code. That relaxed the cell's atoms again at its volume, to 0.003 eV/Å, and found its force constants by perturbation theory, at 300 eV and Γ. They were interpolated to 4×4×4 wavevectors, with the long-ranged forces of the Born charges. A mode's diffusivity sums its couplings to the others by the heat flux, and we gave that sum's delta function a Gaussian's standard deviation of 0.38 meV, which is four spacings of the lower half of the modes. The modes have Bose–Einstein statistics, and the structure is frozen at every temperature. Anharmonicity, the long free paths of sound waves, any electrons' heat and a film's interfaces are left out.", "known_error": "It usually reads low, and it failed its check on changes. For about 35 chalcogenide glasses and films at room temperature, it gave a median of about 0.75 of the measured value, and 0.6 to 1.15 for eight in ten. Most bulk selenides read about 0.7, as did Ge₂Sb₂Te₅, the best-measured film, while one laboratory's films and two Te-rich glasses mostly read high. It followed the changes among bulk Ge–Ga–Se glasses, but among like tellurides it did worse than assuming none. Other temperatures are unchecked, and many such glasses soften or crystallise below 600 K.", "at_300_k_w_per_m_k": 0.136, "along_x_y_and_z_at_300_k_w_per_m_k": [0.138, 0.122, 0.147], "by_temperature_w_per_m_k": {"100 K": 0.122, "150 K": 0.129, "200 K": 0.132, "250 K": 0.134, "300 K": 0.136, "400 K": 0.137, "500 K": 0.138, "600 K": 0.138}}, "dielectric_response": {"method": "Perturbation theory in r²SCAN+rVV10 by our DFT code, on one shifted k-point, with the ions' part from the harmonic modes at Γ. One soft mode can dominate that part in a cell.", "known_error": "These weren't checked against measurements, and defect levels in a quenched cell's gap can inflate them. In 99 chalcogenide cells the electronic constant was a median 6% above that of a method in VASP, and the static one 9%. In this cell, the program warned that the k-points may be too few for this response.", "electronic_dielectric_constant": 8.34, "static_dielectric_constant": 11.7, "mean_born_charges_e": {"In": 2.38, "Se": -1.67, "Si": 1.64, "Te": -1.29}}, "run_times": ["r²SCAN+rVV10 relaxation, perturbation theory with a field and Allen–Feldman sums in our DFT code (100 atoms): 1,050 s on 16 vCPUs (AMD EPYC)."]}